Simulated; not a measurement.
{"formula": "Lu2Sn2O7", "space_group": "Fd-3m", "property": "quasiparticle band gap", "method": {"name": "G₀W₀ from r²SCAN with the DFT code's correction for the incomplete basis and the self-energy's off-diagonal terms, without phonons or spin–orbit coupling, but for the values that name the coupling", "program": "The DFT code, with the basis correction and the off-diagonal terms from", "known_error": "In our tests on 3 compounds of Lu, G₀W₀ from r²SCAN with the basis correction and the self-energy's diagonal alone was 0.5 eV (8%) wider than the one measured band gap, of 5.79 eV. It lay from 0 to 0.12 eV below the 2 measured optical gaps, which excitons can lower, and differed from them by 4% in the median. Spin–orbit coupling was included in 2 of those tests. This record also has the off-diagonal terms, which usually narrow the gaps of Lu's oxides. With them and with spin–orbit coupling, in one compound of Lu, G₀W₀ from r²SCAN was 0.1 eV (1%) wider than the one measured band gap, of 5.79 eV."}, "notes": ["For the gap with spin–orbit coupling, each band edge is moved as the coupling moves it in r²SCAN.", "r²SCAN puts lutetium's filled 4f level too high, so the change that the coupling makes there may be far too large.", "Excitons absorb light below this gap: by some tens of meV in a covalent semiconductor, by up to several tenths of an eV in an oxide, and by 1 to 4 eV where molecular ions or separate groups, such as NO₂⁻ or VO₄³⁻, hold them."], "caution": "Some of these results are doubtful; see the notes after them.", "values": {"band_gap_eV": 5.02, "gap_type": "direct, or nearly so", "valence_top_at": "Γ", "conduction_bottom_at": "Γ", "least_direct_gap_eV": 5.02, "numerical_error_eV": 0.25, "quasiparticle_weight_at_valence_top": 0.78, "quasiparticle_weight_at_conduction_bottom": 0.84, "gap_between_the_same_states_in_r²SCAN_eV": 3.47, "gap_between_the_same_states_with_bare_exchange_eV": 12.5, "band_gap_with_spin_orbit_eV": 5.01, "least_direct_gap_with_spin_orbit_eV": 5.01}, "structure": {"origin_choice": 2, "cell": {"a": 10.3}, "sites": [["Lu", "16c", 0, 0, 0], ["Sn", "16d", 0.5, 0.5, 0.5], ["O", "8a", 0.125, 0.125, 0.125], ["O", "48f", 0.4098, 0.125, 0.125]], "relaxed_in": "r²SCAN", "starting_structure": "a calculated one from the Materials Project"}, "ground_state": {"method": "r²SCAN", "program": "dft", "energy_above_hull_meV_per_atom": 0, "band_gap_eV": 3.47, "band_gap_with_spin_orbit_eV": 3.45, "magnetic_order": "none"}, "notes_on_the_results": {"notes": ["Other k-points, in another valley or along a flat band, lie so near an edge in energy that whether the gap is direct is too close to tell. Taken at face value, the valence band is 0.07 eV lower at L than at Γ.", "On 16 k-points, with the screening and the empty bands cut off at 100 eV, G₀W₀'s gap is an unconverged 4.58 eV between the two states that form the edges with the basis correction, but before the bands mix. Extrapolating the mesh, from 8 and 16 points, changes that by 0.00 eV. The DFT code's own correction for the incomplete basis, taken from two further runs on that finer mesh, one without it and one with it and with the program's own choice of bands and screening cutoff, changes it by +0.43 eV. The self-energy's off-diagonal terms, which let the bands mix, are from one more run on that mesh, and change the gap by +0.01 eV. The numerical error is about ±0.25 eV, mostly from the basis. The basis's share of that error isn't measured for this crystal, but is taken as 40% of the correction, and at least 0.25 eV. That of the mixing isn't estimated, and is left out.", "Where r²SCAN mixes Lu's filled 4f levels into the valence top, the off-diagonal terms can undo part of that and raise the top, though no second code has checked by how much.", "The weights Z, the gaps between the same states and any remark on the bands' order are for the states before they mix.", "The compact f levels of Lu converge very slowly with the basis in GW, so where they form a band edge, the gap rests on the DFT code's correction for that basis, and may be off by a few tenths of an eV. Its accuracy isn't established for Lu, where the error may be larger.", "Spin–orbit coupling changes r²SCAN's gap by under 0.02 eV.", "The quasiparticle equation is linearised, but for the off-diagonal terms' effect, which is the difference between its roots with and without them. The weights Z are from the runs without the basis correction.", "The DFT code gives the quasiparticle levels and their correction for the basis, and our own scripts extrapolate them in k-points and interpolate them onto a denser mesh of k-points."]}, "run_times": {"this_property": ["G₀W₀@r²SCAN quasiparticle energies with their ground state, 2 runs (22 atoms, 740 bands, 100 eV screening cutoff): 39 s (2×2×2 k-mesh) and 40 s (16 k-points) on 4 vCPUs (AMD EPYC).", "r²SCAN single point with band energies (22 atoms, 4×4×4 k-mesh, bands at 1 k-point): 10 s on 4 vCPUs (AMD EPYC).", "G₀W₀@r²SCAN quasiparticle energies without the basis correction, with their ground state (22 atoms, 16 k-points, 740 bands, 100 eV screening cutoff): 46 s on 4 vCPUs (Intel Xeon).", "G₀W₀@r²SCAN quasiparticle energies with the basis correction, with their ground state (22 atoms, 16 k-points, 539 bands, 101 eV screening cutoff): 40 s on 4 vCPUs (Intel Xeon).", "G₀W₀@r²SCAN quasiparticle energies with the basis correction and off-diagonal terms, with their ground state (22 atoms, 16 k-points, 539 bands, 101 eV screening cutoff): 64 s on 4 vCPUs (Intel Xeon).", "r²SCAN+SOC single point with band energies (22 atoms, 4×4×4 k-mesh, with a search for the band edges over many further k-points): 18 s on 16 vCPUs (AMD EPYC).", "Together these used 21 vCPU-minutes."]}}